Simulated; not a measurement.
{"material": "amorphous SiO₂/largely crystalline HfO₂ with an oxide layer of 75% P and 25% Nd", "family": "dipole layers between amorphous silica and largely crystalline hafnia", "design": {"dopant": "P", "codopant": "Nd", "share": 25}, "added_cations_1e14_per_cm2": {"Nd": 1.81, "P": 5.44}, "method": "Learned potentials made this structure. NEP89 quenched the two films, and PET-MAD relaxed them, and then, with every mass set to 25 u, melted the middle of the stack at 5000 K, held it at 3200 K for 4.5 ps, cooled it to 1400 K in 9 ps and then to 100 K, and relaxed it. r²SCAN in our DFT code at 500 eV (PAW, Γ point, dipole correction) then relaxed it for up to 12 steps, towards 0.12 eV/Å. Atoms tagged 0 stayed where the potentials put them, and those tagged 2 moved as one body. The undoped stacks' and crystalline oxides' values were calculated beforehand in our DFT code, with the same PAW files. A threshold shift is the vacuum step of a blank, which is the same stack with a layer of HfO₂, less this stack's. The learned potential is poor for open 4f shells, so it melted La in place of Nd, and only the DFT relaxation tells the two apart. There Nd is trivalent, with its 4f electrons held in the core, so their levels are left out of the gap. In trials with P alone, no chain of bonds joined the silica to the hafnia in 3 of 16 cells. The shift of such a cell is that of two separate faces with the oxide between them, and not of a bonded gate stack.", "check_against_measurements": "This method missed its check: for six elements, differences between mean shifts were 0.32 V off, where 0.25 was allowed and predicting no change gives 0.44. That supports a large change's direction, and not its size. The other quantities are unchecked. No measured shift was compared for Nd. No measured shift was compared for P.", "limits": "There is no silicon channel, gate metal or fixed charge, and the layer was put at the interface by hand. The potentials have no explicit long-range electrostatics. PET-MAD's energies favour large dipoles more than r²SCAN's do, so it probably exaggerates differences between layers. The slab's free faces can set its gap. The melt's height is fixed by an assumed volume for each oxide, which the added thickness mostly repeats.", "note": "This is one small glass. Its step scatters from glass to glass by 0.6 to 1.2 V, depending on the layer, so only the mean of many is a prediction. A state's shares are as our DFT code divides it among the atoms, and another division would give other shares.", "caution": "Some of these results are doubtful; see the notes after them.", "zero_of_the_shifts": "The blank only adds HfO₂ to HfO₂, which should shift nothing, yet its vacuum step lies 0.26 ± 0.05 V from that of the stack with no layer, for an unknown cause. So the zero of these shifts is unsure by about that much, and those from the blank were mostly more negative than the measured ones.", "threshold_shift_of_all_cells_V": {"mean": -0.706, "standard_error": 0.099, "cells": 126, "mean_from_the_stack_with_no_layer": -0.432}, "r2SCAN": {"vacuum_step_hafnia_less_silica_eV": -1.616, "slab_gap_eV": 3.879, "highest_filled_state_shares": {"O": 0.93, "Si": 0.01, "Hf": 0.04, "P": 0.0, "Nd": 0.02}, "lowest_empty_state_shares": {"O": 0.4, "Si": 0.0, "Hf": 0.6, "P": 0.0, "Nd": 0.0}, "threshold_shift_V": 0.246, "largest_force_left_eV_per_angstrom": 0.1, "dopants": {"Nd": {"effective_coordination_number": 5.7, "oxygen_bond_angstrom": 2.399, "share_of_its_oxygens_on_Si": 0.17, "share_of_its_oxygens_on_Hf": 0.5}, "P": {"effective_coordination_number": 3.9, "oxygen_bond_angstrom": 1.538, "share_of_its_oxygens_on_Si": 0.22, "share_of_its_oxygens_on_Hf": 0.52}}, "Si_O_Si_bridges": 43, "oxygens_on_one_Si": 10, "O_O_bonds": 0}, "structure_from_the_learned_potentials": {"cell_angstrom": [10.5, 10.5, 30.0], "elements": "O O Si O O O O Si Si O O Si O O O Si O O Si Si Si O O Si O O O Si O O Si Si O O O O O Si Si O O O Si Si O O Si O O Si O O O O O O O O O Si O Si Si O O O O Si Si O O Si Hf O O O Hf Hf O O O Hf O Hf O Hf Hf O O Hf Hf O O O O Hf O O O O Hf Hf O Hf Hf O O O O O O O O O Hf Hf Hf Hf O O O O O Hf O O Hf O O O O Hf O O O Hf Hf O O O Hf O O O O P P P O P O Nd O O O Nd O O O O O O O P O O O P O O", "tags": "10001011101011000110110111110011001110110101000100010101111001010000100011221212111121222222212221121212211211221112122212211111111212221122122111111111111111111111111111", "positions_angstrom": [[9.473, 2.625, 10.385], [0.514, 7.755, 8.005], [7.578, 5.099, 6.044], [5.448, 2.96, 7.398], [0.65, 0.35, 10.61], [6.96, 9.418, 5.826], [9.253, 1.114, 14.203], [8.36, 3.432, 11.259], [3.522, 0.02, 9.322], [1.35, 4.02, 5.459], [1.626, 10.248, 13.063], [0.034, 3.964, 6.444], [8.968, 4.811, 11.726], [5.887, 0.481, 10.818], [3.249, 5.728, 5.69], [6.077, 6.374, 8.297], [7.47, 6.648, 5.47], [9.748, 6.159, 9.597], [9.729, 1.012, 10.24], [3.808, 7.034, 6.454], [5.377, 3.551, 11.114], [6.904, 3.597, 10.566], [5.039, 7.69, 5.625], [8.258, 1.083, 12.866], [2.989, 4.03, 13.406], [7.158, 8.902, 10.078], [8.823, 0.414, 11.492], [6.898, 7.578, 11.012], [6.71, 7.757, 7.73], [0.316, 5.029, 7.635], [6.199, 10.043, 9.523], [1.766, 10.035, 11.475], [4.504, 6.445, 7.828], [2.979, 3.756, 7.53], [0.901, 2.305, 14.251], [3.139, 0.165, 10.89], [8.435, 7.311, 11.519], [4.164, 3.02, 8.355], [9.521, 6.208, 11.193], [9.441, 3.633, 15.039], [4.05, 3.232, 5.207], [1.836, 6.206, 9.697], [5.555, 2.891, 5.791], [2.232, 3.286, 14.715], [9.461, 0.794, 8.638], [3.743, 1.508, 8.763], [9.966, 0.881, 7.108], [4.741, 9.477, 9.138], [0.534, 10.145, 6.796], [2.902, 4.169, 5.939], [2.411, 9.718, 8.535], [6.304, 6.448, 9.914], [6.595, 4.036, 5.279], [5.104, 2.356, 12.17], [0.008, 2.388, 6.831], [6.844, 0.442, 13.232], [6.095, 7.685, 12.378], [0.436, 6.431, 11.95], [1.836, 8.445, 11.143], [0.559, 6.25, 8.646], [9.084, 4.483, 5.878], [5.466, 0.774, 12.377], [1.488, 8.949, 7.449], [4.465, 3.713, 9.788], [8.576, 0.774, 6.298], [6.12, 1.372, 5.616], [6.996, 5.216, 7.579], [7.029, 0.372, 6.552], [1.815, 6.841, 11.214], [2.605, 8.134, 6.563], [6.599, 0.377, 8.177], [6.583, 7.89, 6.106], [10.323, 5.641, 15.661], [2.281, 7.103, 19.431], [6.504, 5.552, 24.785], [1.585, 0.304, 22.979], [6.265, 3.662, 20.607], [2.696, 9.051, 23.261], [4.661, 4.428, 17.562], [9.362, 3.803, 22.781], [6.694, 5.43, 16.418], [3.487, 5.463, 18.887], [8.924, 6.513, 14.66], [1.039, 3.847, 20.639], [4.061, 2.054, 24.75], [3.714, 8.648, 19.308], [0.109, 0.301, 24.366], [4.115, 0.305, 22.785], [9.31, 2.054, 24.741], [2.699, 2.054, 23.27], [7.946, 5.552, 23.257], [9.308, 5.557, 24.737], [6.505, 9.047, 24.786], [1.667, 5.587, 21.306], [1.252, 2.052, 24.793], [5.36, 0.299, 24.37], [4.112, 3.801, 22.786], [0.065, 9.457, 20.294], [9.527, 5.446, 17.386], [6.831, 3.8, 22.978], [6.378, 7.429, 20.719], [5.359, 7.299, 24.364], [3.318, 0.188, 19.32], [5.36, 3.8, 24.371], [7.947, 2.051, 23.263], [9.916, 7.096, 19.677], [4.535, 4.352, 20.238], [1.582, 3.802, 22.98], [9.734, 4.135, 20.001], [7.842, 9.132, 21.013], [9.359, 7.301, 22.774], [6.832, 0.301, 22.976], [2.086, 4.051, 18.994], [7.101, 8.932, 16.346], [8.688, 5.523, 19.102], [0.107, 3.802, 24.369], [8.94, 8.892, 19.231], [2.696, 5.554, 23.264], [1.251, 5.555, 24.787], [9.363, 0.306, 22.778], [7.309, 5.518, 21.061], [4.11, 7.3, 22.78], [6.504, 2.048, 24.79], [6.467, 0.359, 20.564], [7.508, 2.011, 21.195], [1.292, 0.079, 16.07], [1.629, 0.298, 20.306], [5.524, 1.868, 19.691], [3.357, 6.68, 17.073], [4.761, 6.867, 19.792], [5.28, 9.22, 20.7], [0.107, 7.302, 24.361], [1.863, 2.062, 21.14], [1.578, 7.302, 22.969], [4.062, 9.05, 24.736], [7.946, 9.051, 23.256], [2.825, 10.486, 14.588], [5.218, 8.695, 17.966], [6.83, 7.301, 22.968], [1.253, 9.049, 24.786], [1.004, 7.481, 20.84], [9.311, 9.053, 24.731], [4.06, 5.555, 24.741], [4.99, 4.834, 12.056], [1.102, 7.247, 16.098], [0.32, 0.456, 17.161], [6.239, 9.649, 17.352], [6.19, 4.277, 17.222], [4.355, 0.116, 13.342], [10.006, 2.259, 14.961], [8.068, 2.654, 12.632], [4.138, 1.974, 17.764], [6.936, 4.34, 18.692], [5.466, 0.344, 16.824], [3.105, 8.615, 15.348], [6.773, 7.134, 14.614], [7.165, 10.134, 18.636], [3.145, 2.064, 15.3], [2.995, 6.235, 12.164], [7.541, 7.353, 19.092], [6.282, 2.857, 16.76], [4.492, 5.94, 14.219], [10.056, 1.71, 16.458], [2.464, 7.814, 16.553], [1.566, 4.437, 15.571], [9.808, 9.891, 17.576], [2.369, 8.869, 17.678], [3.879, 5.29, 13.045], [2.433, 9.018, 21.118], [0.933, 1.052, 18.438]]}, "structure_after_r2SCAN": {"cell_angstrom": [10.5, 10.5, 30.0], "elements": "O O Si O O O O Si Si O O Si O O O Si O O Si Si Si O O Si O O O Si O O Si Si O O O O O Si Si O O O Si Si O O Si O O Si O O O O O O O O O Si O Si Si O O O O Si Si O O Si Hf O O O Hf Hf O O O Hf O Hf O Hf Hf O O Hf Hf O O O O Hf O O O O Hf Hf O Hf Hf O O O O O O O O O Hf Hf Hf Hf O O O O O Hf O O Hf O O O O Hf O O O Hf Hf O O O Hf O O O O P P P O P O Nd O O O Nd O O O O O O O P O O O P O O", "tags": "10001011101011000110110111110011001110110101000100010101111001010000100011221212111121222222212221121212211211221112122212211111111212221122122111111111111111111111111111", "positions_angstrom": [[9.46, 2.713, 10.297], [0.514, 7.755, 8.005], [7.578, 5.099, 6.044], [5.448, 2.96, 7.398], [0.71, 0.573, 10.599], [6.96, 9.418, 5.826], [9.264, 1.238, 13.989], [8.33, 3.514, 11.145], [3.528, 0.016, 9.312], [1.35, 4.02, 5.459], [1.653, 10.458, 13.046], [0.034, 3.964, 6.444], [8.944, 4.85, 11.726], [5.883, 0.59, 10.729], [3.249, 5.728, 5.69], [6.077, 6.374, 8.297], [7.47, 6.648, 5.47], [9.761, 6.138, 9.604], [9.754, 1.106, 10.197], [3.808, 7.034, 6.454], [5.396, 3.672, 11.029], [6.899, 3.731, 10.422], [5.039, 7.69, 5.625], [8.225, 1.123, 12.713], [2.923, 4.191, 13.072], [7.174, 8.954, 10.043], [8.824, 0.443, 11.374], [6.907, 7.625, 10.946], [6.71, 7.757, 7.73], [0.316, 5.029, 7.635], [6.19, 10.068, 9.507], [1.745, 10.168, 11.476], [4.504, 6.445, 7.828], [2.979, 3.756, 7.53], [0.822, 2.535, 13.883], [3.163, 0.151, 10.875], [8.438, 7.369, 11.435], [4.164, 3.02, 8.355], [9.511, 6.241, 11.195], [9.313, 3.844, 14.562], [4.05, 3.232, 5.207], [1.828, 6.285, 9.699], [5.555, 2.891, 5.791], [2.135, 3.499, 14.378], [9.461, 0.794, 8.638], [3.743, 1.508, 8.763], [9.966, 0.881, 7.108], [4.744, 9.47, 9.136], [0.534, 10.145, 6.796], [2.902, 4.169, 5.939], [2.411, 9.718, 8.535], [6.316, 6.469, 9.897], [6.595, 4.036, 5.279], [5.149, 2.489, 12.096], [0.008, 2.388, 6.831], [6.834, 0.479, 13.127], [6.041, 7.771, 12.262], [0.435, 6.444, 11.963], [1.634, 8.575, 11.134], [0.559, 6.25, 8.646], [9.084, 4.483, 5.878], [5.486, 0.902, 12.281], [1.488, 8.949, 7.449], [4.429, 3.773, 9.747], [8.576, 0.774, 6.298], [6.12, 1.372, 5.616], [6.996, 5.216, 7.579], [7.029, 0.372, 6.552], [1.764, 6.975, 11.189], [2.605, 8.134, 6.563], [6.599, 0.377, 8.177], [6.583, 7.89, 6.106], [10.165, 5.839, 15.094], [1.995, 7.289, 18.754], [6.319, 5.718, 24.139], [1.4, 0.47, 22.333], [6.017, 3.833, 20.109], [2.511, 9.216, 22.615], [4.518, 4.601, 17.054], [9.177, 3.968, 22.135], [6.664, 5.369, 15.949], [3.259, 5.648, 18.308], [8.72, 6.735, 14.232], [0.928, 3.98, 19.975], [3.877, 2.22, 24.104], [3.454, 8.83, 18.686], [-0.075, 0.466, 23.72], [3.93, 0.47, 22.139], [9.126, 2.219, 24.095], [2.514, 2.219, 22.624], [7.761, 5.717, 22.612], [9.124, 5.722, 24.091], [6.321, 9.212, 24.14], [1.621, 5.719, 20.597], [1.068, 2.218, 24.147], [5.176, 0.464, 23.724], [3.928, 3.966, 22.14], [-0.135, 9.557, 19.716], [9.438, 5.7, 16.856], [6.647, 3.965, 22.332], [6.151, 7.609, 20.057], [5.174, 7.464, 23.718], [2.987, 0.352, 18.735], [5.175, 3.966, 23.725], [7.763, 2.216, 22.617], [9.64, 7.27, 19.124], [4.345, 4.598, 19.662], [1.398, 3.968, 22.334], [9.63, 4.366, 19.391], [7.628, 9.315, 20.355], [9.175, 7.466, 22.128], [6.647, 0.466, 22.33], [2.007, 4.053, 18.331], [6.747, 9.305, 15.699], [8.477, 5.666, 18.491], [-0.078, 3.967, 23.723], [8.725, 9.051, 18.635], [2.511, 5.719, 22.618], [1.067, 5.72, 24.141], [9.179, 0.471, 22.133], [7.109, 5.715, 20.452], [3.925, 7.465, 22.134], [6.32, 2.214, 24.144], [6.206, 0.553, 19.956], [7.328, 2.172, 20.557], [1.274, 0.492, 15.908], [1.393, 0.443, 19.864], [5.151, 2.066, 19.291], [3.168, 6.752, 16.508], [4.497, 7.064, 19.197], [5.062, 9.396, 20.079], [-0.078, 7.467, 23.715], [1.775, 2.245, 20.566], [1.394, 7.468, 22.323], [3.878, 9.215, 24.09], [7.761, 9.216, 22.61], [2.939, 10.663, 14.518], [5.003, 8.789, 17.378], [6.645, 7.466, 22.322], [1.069, 9.214, 24.14], [0.782, 7.614, 20.212], [9.126, 9.218, 24.085], [3.876, 5.72, 24.095], [5.004, 4.993, 11.906], [0.967, 7.428, 15.444], [0.127, 0.791, 16.831], [5.843, 9.892, 16.746], [6.022, 4.291, 16.756], [4.359, 0.265, 13.211], [9.944, 2.499, 14.603], [7.951, 2.672, 12.449], [3.785, 2.272, 17.388], [6.774, 4.373, 18.21], [4.811, 0.426, 16.238], [3.078, 8.646, 14.786], [6.569, 7.266, 14.422], [6.76, 10.449, 17.977], [3.058, 2.343, 15.041], [3.047, 6.483, 12.057], [7.307, 7.534, 18.421], [5.997, 2.848, 16.367], [4.455, 5.984, 14.099], [9.961, 2.086, 16.139], [2.337, 7.902, 15.936], [1.443, 4.658, 15.188], [9.595, 10.186, 17.061], [2.234, 8.995, 17.022], [3.87, 5.434, 12.863], [2.231, 9.131, 20.517], [0.533, 1.351, 18.204]]}, "notes_on_the_results": {"known_limit": "Where our DFT code holds a lanthanide's 4f shell in the core, it uses pslibrary's PAW files with an added f projector. That projector was set by agreement with VASP, so a repeat in VASP isn't wholly independent. "}, "run_times": ["melt and quench of 2 cells with the learned potential PET-MAD, 64 runs (170 atoms): 2,519 to 5,143 s each on 4 vCPUs (AMD EPYC, Intel Xeon).", "r²SCAN relaxation in our DFT code, 127 runs (170 atoms): 147 to 1,183 s each on 16 vCPUs (AMD EPYC, Intel Xeon).", "HSE06 single point in our DFT code, 4 runs (170 atoms): 701 to 963 s each on 16 vCPUs (Intel Xeon).", "r²SCAN relaxation in our DFT code (170 atoms): 905 s on 16 vCPUs (Intel Xeon)."]}